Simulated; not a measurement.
{"formula": "Ba4As2Se", "space_group": "Fd-3m", "property": "electric field gradients and quadrupole couplings", "method": {"name": "r²SCAN+rVV10", "program": "dft", "known_error": "In our tests on 74 crystals, 83 quadrupole couplings of various elements lay typically 10% from the measured ones, and within 25% four times in five, though small ones can be far off."}, "notes": ["The gradients are for atoms at rest. Vzz is the tensor's principal value of largest size. A coupling is the size of eQVzz/h, for the isotope's tabulated quadrupole moment Q (Stone, IAEA, INDC(NDS)-0833, 2021).", "The remaining notes are on the crystal's structure and ground state.", "The gap in r²SCAN+rVV10 is typically 20 to 30% too narrow, by our tests."], "structure": {"origin_choice": 2, "cell": {"a": 13.628}, "sites": [["Ba", "32e", 0.2384, 0.2384, 0.2384], ["As", "16c", 0, 0, 0], ["Se", "8b", 0.375, 0.375, 0.375]], "relaxed_in": "r²SCAN+rVV10", "starting_structure": "a calculated one from the Alexandria database"}, "values": {"sites": {"Ba": {"Vzz_1e21_V_per_m2": -7.28, "asymmetry": 0.0, "isotope": "137Ba", "quadrupole_coupling_size_MHz": 41.5, "highest_NQR_line_MHz": 20.8}, "As": {"Vzz_1e21_V_per_m2": -5.01, "asymmetry": 0.0, "Vzz_axis": "along ⟨111⟩", "isotope": "75As", "quadrupole_coupling_size_MHz": 37.6, "highest_NQR_line_MHz": 18.8}, "Se": {"Vzz_1e21_V_per_m2": 0.0}}}, "ground_state": {"method": "r²SCAN+rVV10", "program": "dft", "energy_above_hull_meV_per_atom": 126, "magnetic_order": "none"}, "notes_on_the_results": {"notes": ["Among the atoms of As, Vzz lies along 4 different directions.", "By Löwdin's projections, As's p orbital along the axis of Vzz holds 1.38 electrons, and the two across it 1.37 each on average. These counts move charge from anions to cations, so they compare only between sites with like neighbours, and to about 0.03 electron. In our tests an imbalance of under 0.2 electron followed the gradient poorly."]}, "run_times": {"this_property": ["r²SCAN+rVV10 single point with electric field gradients (14 atoms, 4×4×4 k-mesh): 24 s on 4 vCPUs (AMD EPYC).", "r²SCAN+rVV10 single point (14 atoms, 4×4×4 k-mesh): 34 s on 4 vCPUs (AMD EPYC).", "Together these used 3.9 vCPU-minutes."]}}